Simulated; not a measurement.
{"formula": "C8H18N10S2", "space_group": "P-1", "property": "refractive index and optical absorption", "method": {"name": "r²SCAN+rVV10 by independent particles, moved to HSE06's gap, without excitons, local fields, phonons or spin–orbit coupling", "program": "dft", "known_error": "In our tests on three crystals of molecules or rare-gas atoms the refractive index was 6 to 9% too high, partly because their relaxed cells are denser than the measured ones."}, "notes": ["Local fields, which are strong in a molecule or a molecular ion, would lower the index most along its bonds, and can halve the birefringence.", "The onsets rest on HSE06's gap, which is too narrow in such crystals, and leave out excitons, which lower a real edge and so take back much of that error, or reverse it. In our two tests, that gap lay 0.3 and 0.4 eV above the measured edge of absorption.", "Coordinates of k are in the reciprocal axes of the conventional cell.", "The remaining notes are on the crystal's structure and ground state.", "In a crystal of molecules, the gap in r²SCAN+rVV10 was typically 35 to 45% narrower than by G₀W₀ in our tests."], "values": {"refractive_index_at_long_wavelengths": 1.79, "electronic_permittivity": 3.22, "refractive_index_at_589_nm": 1.85, "refractive_index_at_589_nm_by_polarisation": {"at 34° from c": 1.63, "at 17° from b": 1.75, "at 37° from a": 2.16}, "birefringence_at_long_wavelengths": 0.412, "birefringence_at_589_nm": 0.53, "abbe_number": 15, "onset_of_direct_absorption_at_1_per_μm_eV": 3.34, "onset_above_band_gap_eV": 0.02, "onset_of_direct_absorption_at_10_per_μm_eV": 3.57, "direct_absorption_at_589_nm_per_μm": 0, "efficiency_of_an_ideal_solar_cell_0.5_μm_thick_by_direct_absorption_percent": 2.0}, "structure": {"cell": {"a": 5.739, "b": 7.484, "c": 8.993, "alpha": 113.49, "beta": 97.4, "gamma": 99.4}, "sites": [["C", "2i", 0.1391, 0.0758, 0.3218], ["C", "2i", 0.2285, 0.7739, 0.5382], ["C", "2i", 0.2376, 0.8841, 0.8728], ["C", "2i", 0.2761, 0.5253, 0.1219], ["H", "2i", 0.0193, 0.9272, 0.2745], ["H", "2i", 0.1104, 0.7202, 0.4165], ["H", "2i", 0.1347, 0.8692, 0.9626], ["H", "2i", 0.2382, 0.1254, 0.4485], ["H", "2i", 0.2627, 0.0812, 0.2409], ["H", "2i", 0.3013, 0.039, 0.8926], ["H", "2i", 0.3228, 0.9307, 0.585], ["H", "2i", 0.352, 0.6766, 0.5336], ["H", "2i", 0.3845, 0.8088, 0.8734], ["N", "2i", 0.05, 0.4395, 0.0174], ["N", "2i", 0.3856, 0.4149, 0.1821], ["N", "2i", 0.391, 0.2842, 0.7252], ["N", "2i", 0.4122, 0.713, 0.1784], ["N", "2i", 0.4072, 0.4625, 0.7216], ["S", "2i", 0.0381, 0.7477, 0.6741]], "relaxed_in": "r²SCAN+rVV10", "starting_structure": "a measured one from the Crystallography Open Database"}, "ground_state": {"method": "r²SCAN+rVV10", "program": "dft", "energy_above_hull_meV_per_atom": 305, "magnetic_order": "none"}, "notes_on_the_results": {"notes": ["Every transition is moved up by 1.04 eV, which makes the least direct gap 3.33 eV, as in HSE06. That is also its band gap.", "The transition across r²SCAN+rVV10's least direct gap, at the zone-boundary point k = (0, 0, 0.5), is forbidden or nearly so: its Kane energy 2|p|²/m is under 0.01 eV. The first transition at that point whose mean Kane energy is 1 eV or more lies 0.23 eV higher.", "Some polarisation reaches 1 per μm at 3.33 eV, and each has done so by 4.84 eV. But they don't all reach it at once until 5.97 eV.", "Up to 10 eV, the mean ε₂, smoothed by 0.1 eV, has 6 peaks, of which the lowest in energy and the most prominent are 3.4 at 3.7 eV, 3.1 at 4.1 eV, 0.99 at 6.2 eV and 2.5 at 7.7 eV.", "The mean indices, the absorption, its onsets and the efficiency are from n and k averaged over the three principal polarisations, whose permittivities are the eigenvalues of the complex tensor. The electronic permittivity is the mean of those eigenvalues in the static limit, and so needn't be the mean index squared.", "At photon energies where a polarisation has a negative ε₁ and an ε₂ under 0.05, it reflects light and hardly absorbs it, so its k counts as zero in the absorption, the onsets and the efficiency."]}, "run_times": {"this_property": ["HSE06 single point with band energies (38 atoms, 36 k-points, bands at 6 k-points): 25 s on 16 vCPUs (AMD EPYC).", "r²SCAN+rVV10 single point with independent-particle optics (38 atoms, 48 k-points, 143 bands, k·p interpolation between the k-points): 25 s on 16 vCPUs (AMD EPYC).", "r²SCAN+rVV10 single point with independent-particle optics (38 atoms, 48 k-points, 1 k-point for the optics, 49 empty bands): 14 s on 16 vCPUs (AMD EPYC).", "Together these used 17 vCPU-minutes."]}}